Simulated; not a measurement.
{"formula": "Cs3AuTe2", "space_group": "R-3c", "property": "electric field gradients and quadrupole couplings", "method": {"name": "r²SCAN+rVV10", "program": "dft", "known_error": "These runs use's own PAW data, which differ from the ground state's."}, "notes": ["The gradients are for atoms at rest. Vzz is the tensor's principal value of largest size. A coupling is the size of eQVzz/h, for the isotope's tabulated quadrupole moment Q (Stone, IAEA, INDC(NDS)-0833, 2021).", "Spin–orbit coupling is left out, which can move the gradients at and beside Au and Te. In our tests it moved some heavy elements' by next to nothing, and Bi's in Bi₂Se₃ by over half.", "The remaining notes are on the crystal's structure and ground state.", "The gap in r²SCAN+rVV10 is typically 20 to 30% too narrow, by our tests.", "With spin–orbit coupling a gap in r²SCAN+rVV10 is usually too narrow, so it needn't be nearer the real one than the gap without."], "structure": {"cell": {"a": 10.362, "c": 19.61}, "sites": [["Cs", "18e", 0.2979, 0, 0.25], ["Au", "6b", 0, 0, 0], ["Te", "12c", 0, 0, 0.1325]], "relaxed_in": "r²SCAN+rVV10", "starting_structure": "a guess, made by putting other elements into another crystal's structure, and relaxing or resizing it with learned potentials"}, "values": {"sites": {"Cs": {"Vzz_1e21_V_per_m2": 5.94, "asymmetry": 0.47, "isotope": "133Cs", "quadrupole_coupling_size_MHz": 0.493, "highest_NQR_line_MHz": 0.103}, "Au": {"Vzz_1e21_V_per_m2": -50.5, "asymmetry": 0.0, "Vzz_axis": "along c (towards a neighbouring Te)", "isotope": "197Au", "quadrupole_coupling_size_MHz": 668, "highest_NQR_line_MHz": 334}, "Te": {"Vzz_1e21_V_per_m2": 32.5, "asymmetry": 0.0}}}, "ground_state": {"method": "r²SCAN+rVV10", "program": "dft", "energy_above_hull_meV_per_atom": 0, "magnetic_order": "none"}, "notes_on_the_results": {"notes": ["By Löwdin's projections in the DFT code, Au's d orbitals hold 9.74 electrons, and dxy + dx²−y² − (dxz + dyz)/2 − dz² is +0.17, with z along the axis of Vzz. These counts move charge from anions to cations, so they compare only between sites with like neighbours, and to about 0.03 electron. A positive imbalance makes Vzz more positive, but uneven p orbitals, which aren't counted, often outweigh it.", "The gradient at Au is less sure than the known error says. Those of linear gold(I) were 11 to 38% too small, and those of square-planar gold(III) up to 1.9 mm/s off, most of all where the measured one is near zero."]}, "run_times": {"this_property": ["r²SCAN+rVV10 single point with electric field gradients (12 atoms, 80 k-points): 42 s on 4 vCPUs (Intel Xeon).", "r²SCAN+rVV10 single point (12 atoms, 80 k-points): 25 s on 4 vCPUs (AMD EPYC).", "Together these used 4.5 vCPU-minutes."]}}